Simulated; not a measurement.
{"formula": "YNbSi", "space_group": "P4/nmm", "property": "Bader charges", "method": {"name": "r²SCAN, with Bader's analysis of the density", "program": "our DFT code", "known_error": "In our tests on over 100 crystals, our DFT code's and VASP's mean charges of an element differed by 0.01 e in the median, and by about 0.3 e at most, in perchlorates, where our DFT code's match a calculation with all the electrons."}, "notes": ["A Bader charge is not an oxidation state: in a salt it's usually smaller, and in an alloy it also counts how the atoms share the space.", "Our own script averages the atoms' charges, and gives any maximum of the density on a bond between two like atoms of a non-metal or metalloid to those atoms.", "Electrons between the atoms, as in an electride, count as an atom's unless the density has a maximum there.", "The remaining notes are on the crystal's structure and ground state.", "r²SCAN can give a metal moments that are too large, or that the real one lacks, and can choose the wrong order."], "values": {"mean_charges_e": {"Y": 1.51, "Nb": 0.45, "Si": -1.96}, "mean_basin_volumes_Å3": {"Y": 17.4, "Nb": 17.5, "Si": 27.7}}, "structure": {"origin_choice": 2, "cell": {"a": 3.997, "c": 7.833}, "sites": [["Y", "2c", 0.25, 0.25, 0.3532], ["Nb", "2a", 0.75, 0.25, 0], ["Si", "2c", 0.25, 0.25, 0.7641]], "relaxed_in": "r²SCAN", "starting_structure": "a calculated one from the Open Quantum Materials Database"}, "ground_state": {"method": "r²SCAN", "program": "our DFT code", "energy_above_hull_meV_per_atom": 0, "magnetic_order": "ferromagnetic"}, "run_times": {"this_property": ["Our DFT code, r²SCAN single point with Bader charges (6 atoms, 784 k-points, spin-polarised): 43 s on 4 vCPUs (AMD EPYC)."]}}